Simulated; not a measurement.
{"formula": "La6RuBr10", "space_group": "P-1", "property": "Mössbauer parameters", "of": {"nucleus": "99Ru"}, "method": {"name": "r²SCAN+rVV10", "program": "dft", "known_error": "In our tests its isomer shifts missed 11 measured ones by 0.06 mm/s on average, of a range of 1.9."}, "notes": ["The parameters are for atoms at rest. Velocities are for the γ ray of 89.4 keV. The coupling is eQVzz, for the excited level's tabulated quadrupole moment Q of +231 mb (Stone, IAEA, INDC(NDS)-0833, 2021).", "The isomer shift is against Ru metal, from the density at the nucleus by a straight line that is fitted to the measured shifts of 11 sites. Four of those are complex ions, which we calculated in salts of our own choice. We haven't compared this nucleus's calculated couplings with measured ones."], "caution": "The crystal's structure or ground state is in some doubt; see the notes after the results.", "values": {"sites": {"Ru": {"isomer_shift_mm_per_s": 0.47, "quadrupole_coupling_mm_per_s": 2.62, "Vzz_1e21_V_per_m2": 33.9, "asymmetry": 0.07, "Vzz_axis": "towards a neighbouring La"}}}, "structure": {"cell": {"a": 7.866, "b": 9.136, "c": 9.917, "alpha": 118.95, "beta": 106.77, "gamma": 98.75}, "sites": [["La", "2i", 0.0009, 0.8427, 0.6513], ["La", "2i", 0.1166, 0.7672, 0.0383], ["La", "2i", 0.3989, 0.2534, 0.1766], ["Ru", "1a", 0, 0, 0], ["Br", "2i", 0.1306, 0.8767, 0.3849], ["Br", "2i", 0.1556, 0.5747, 0.7032], ["Br", "2i", 0.2694, 0.4648, 0.0431], ["Br", "2i", 0.4312, 0.3146, 0.5129], ["Br", "2i", 0.4473, 0.0483, 0.8307]], "relaxed_in": "r²SCAN+rVV10", "starting_structure": "a guess, made by putting other elements into another crystal's structure, and relaxing or resizing it with learned potentials"}, "ground_state": {"method": "r²SCAN+rVV10", "program": "dft", "energy_above_hull_meV_per_atom": 5, "magnetic_order": "none"}, "notes_on_the_results": {"notes": ["By Löwdin's projections, Ru's d orbitals hold 7.30 electrons, and dxy + dx²−y² − (dxz + dyz)/2 − dz² is +0.03, with z along the axis of Vzz. These counts move charge from anions to cations, so they compare only between sites with like neighbours, and to about 0.03 electron. A positive imbalance makes Vzz more positive, but uneven p orbitals, which aren't counted, often outweigh it.", "The remaining notes are on the crystal's structure and ground state.", "The crystal's relaxation moved far from the starting structure.", "In r²SCAN+rVV10, a gap as narrow as this crystal's is often half the real one, or less."]}, "run_times": {"this_property": ["r²SCAN+rVV10 single point with electric field gradients (17 atoms, 80 k-points): 34 s on 16 vCPUs (Intel Xeon).", "r²SCAN+rVV10 single point (17 atoms, 80 k-points): 65 s on 16 vCPUs (Intel Xeon).", "Together these used 26 vCPU-minutes."]}}